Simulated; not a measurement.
{"formula": "SrGa2Bi", "space_group": "P2_1/m", "property": "plasma frequency and Fermi velocity", "method": {"name": "r²SCAN+rVV10", "program": "The DFT code and BoltzTraP2 26.3.1", "known_error": "In our tests on 28 metals, its plasma frequencies missed the measured ones by 13% in the median and were mostly too high, most of all in the magnets Fe and FeSn, at 1.7 and 2.6 times the measured."}, "notes": ["BoltzTraP2 interpolated the bands from 5670 irreducible k-points. The sums over the Fermi surface are at 300 K, without spin–orbit coupling. The plasma frequency is Drude's, unscreened. All electrons are taken to have one mean free path λ, which isn't calculated. Correlations that make electrons heavier are left out."], "structure": {"cell": {"a": 4.65, "b": 4.314, "c": 10.627, "beta": 96.55}, "sites": [["Sr", "2e", 0.1922, 0.25, 0.2362], ["Ga", "2e", 0.2493, 0.25, 0.632], ["Ga", "2e", 0.7176, 0.25, 0.504], ["Bi", "2e", 0.3478, 0.25, 0.8971]], "relaxed_in": "r²SCAN+rVV10", "starting_structure": "a calculated one from the Alexandria database"}, "values": {"plasma_frequency_eV": 3.93, "rms_fermi_velocity_1e5_m_per_s": 6.16, "resistivity_times_mean_free_path_1e-16_ohm_m2": 21.2, "lowest_plasma_frequency_eV": 3.11, "highest_plasma_frequency_eV": 4.4, "resistivity_times_mean_free_path_along_best_axis_1e-16_ohm_m2": 17.7, "resistivity_times_mean_free_path_along_worst_axis_1e-16_ohm_m2": 31.9}, "ground_state": {"method": "r²SCAN+rVV10", "program": "dft", "energy_above_hull_meV_per_atom": 88, "magnetic_order": "none"}, "notes_on_the_results": {"notes": ["The plasma frequency is 4.40 eV at 15° from the normal to the ab plane, 4.15 along b and 3.11 at 15° from a, with a root mean square of 3.93. On their own k-mesh, these sums have 0.41 states per eV and atom at the Fermi level.", "The resistivity times λ is 17.7 × 10⁻¹⁶ Ω m² at 12° from the normal to the ab plane, 18.8 along b and 31.9 at 12° from a, with a harmonic mean of 21.2."]}, "run_times": {"this_property": ["r²SCAN+rVV10 single point with band energies, 11 runs (8 atoms, 210 k-points): from 8 s (bands at 320 k-points) to 36 s (bands at 1,890 k-points) on 16 vCPUs (AMD EPYC), summing to 3.9 min.", "BoltzTraP2, band interpolation and Boltzmann transport, 4 runs (8 atoms): from 3 s (5 bands, 105 irreducible k-points) to 21 s (6 bands, 1,995 irreducible k-points) on 4 vCPUs (AMD EPYC), summing to 33 s.", "BoltzTraP2, band interpolation and Boltzmann transport (8 atoms, 6 bands, 5,670 irreducible k-points): 83 s on 32 vCPUs (AMD EPYC).", "Together these used 1.8 vCPU-hours."]}}